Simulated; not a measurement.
{"formula": "Sc12Co5Sn", "space_group": "Immm", "property": "plasma frequency and Fermi velocity", "method": {"name": "r²SCAN", "program": "The DFT code and BoltzTraP2 26.3.1", "known_error": "In our tests on 28 metals, its plasma frequencies missed the measured ones by 13% in the median and were mostly too high, most of all in the magnets Fe and FeSn, at 1.7 and 2.6 times the measured."}, "notes": ["BoltzTraP2 interpolated the bands from 729 irreducible k-points. The sums over the Fermi surface are at 300 K, without spin–orbit coupling. The plasma frequency is Drude's, unscreened. All electrons are taken to have one mean free path λ, which isn't calculated. Correlations that make electrons heavier are left out.", "These are the figures of the magnetic order that is given, and can change much with that order.", "The remaining notes are on the crystal's structure and ground state.", "r²SCAN can give a metal moments that are too large, or that the real one lacks, and can choose the wrong order."], "caution": "The crystal's structure or ground state is in some doubt; see the notes after the results.", "structure": {"cell": {"a": 8.745, "b": 8.716, "c": 9.197}, "sites": [["Sc", "8l", 0, 0.3015, 0.3118], ["Sc", "8m", 0.1996, 0, 0.2194], ["Sc", "8n", 0.1849, 0.2804, 0], ["Co", "2a", 0, 0, 0], ["Co", "4e", 0.3712, 0, 0], ["Co", "4j", 0.5, 0, 0.3832], ["Sn", "2c", 0.5, 0.5, 0]], "relaxed_in": "r²SCAN", "starting_structure": "a calculated one from the Alexandria database"}, "values": {"plasma_frequency_eV": 1.6, "rms_fermi_velocity_1e5_m_per_s": 1.79, "resistivity_times_mean_free_path_1e-16_ohm_m2": 39.6, "lowest_plasma_frequency_eV": 1.25, "highest_plasma_frequency_eV": 2.02, "resistivity_times_mean_free_path_along_best_axis_1e-16_ohm_m2": 28.1, "resistivity_times_mean_free_path_along_worst_axis_1e-16_ohm_m2": 51.3, "spin_polarisation_of_current_percent": 9}, "ground_state": {"method": "r²SCAN", "program": "dft", "energy_above_hull_meV_per_atom": 0, "magnetic_order": "ferrimagnetic", "kind_of_order_is_decided_in_this_method": false}, "notes_on_the_results": {"notes": ["The plasma frequency is 2.02 eV along c, 1.43 along a and 1.25 along b, with a root mean square of 1.60.", "The resistivity times λ is 28.1 × 10⁻¹⁶ Ω m² along c, 48.3 along a and 51.3 along b, with a harmonic mean of 39.6.", "The mean plasma frequency is 1.18 eV for the majority spin and 1.08 eV for the minority spin, which add in squares. In these sums the two spins have 0.38 and 0.22 states per eV and atom, with root-mean-square velocities of 1.65 and 2.01 × 10⁵ m/s. With one relaxation time, the current's spin polarisation is 9%, in favour of the majority spin.", "The remaining notes are on the crystal's structure and ground state.", "The magnetic order is undecided, since the lowest states are too close to rank with confidence."]}, "run_times": {"this_property": ["r²SCAN single point with band energies, 8 runs (18 atoms, 256 k-points, spin-polarised): from 59 s (bands at 46 k-points) to 3.0 min (bands at 320 k-points) on 16 vCPUs (AMD EPYC), summing to 18 min.", "BoltzTraP2, band interpolation and Boltzmann transport, 4 runs (18 atoms): from 6 s (19 bands, 125 irreducible k-points) to 14 s (19 bands, 729 irreducible k-points) on 4 vCPUs (AMD EPYC), summing to 36 s.", "Together these used 4.9 vCPU-hours."]}}